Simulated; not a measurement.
{"formula": "RuPSe", "space_group": "P2_1/c", "property": "self-trapping of a carrier as a small polaron", "of": {"carrier": "electron"}, "method": {"name": "r²SCAN supercell at one k-point, searched from several distortions in PBEsol, with the carrier's self-interaction avoided by taking its energy from an orbital of the distorted, neutral cell and its forces from a run with a twentieth of it, and corrected for the cell's size", "program": "VASP 6.6.1, with our DFT code for the permittivities, and pydefect 0.10.1 for the correction", "known_error": "In 34 cases in oxides and halides, of which only three were free holes, it agreed with measurement on whether a carrier traps itself."}, "caution": "Some of these results are doubtful; see the notes after them.", "values": {"trapping_energy_eV": null}, "structure": {"cell": {"a": 5.937, "b": 5.948, "c": 6.016, "beta": 112.01}, "sites": [["Ru", "4e", 0.2355, 0.0098, 0.2102], ["P", "4e", 0.3553, 0.1282, 0.6203], ["Se", "4e", 0.1657, 0.6234, 0.308]], "relaxed_in": "r²SCAN", "starting_structure": "a calculated one from the Materials Project"}, "ground_state": {"method": "r²SCAN", "program": "our DFT code", "energy_above_hull_meV_per_atom": 157, "magnetic_order": "none"}, "notes_on_the_results": {"notes": ["The supercell has 72 atoms, and its images lie 11.2 Å apart. In that cell, at one mean-value k-point, away from Γ, VASP relaxed two starting distortions with PBEsol. In r²SCAN, at that k-point, the undistorted cell's lowest empty orbital is 71% on Ru, 23% on Se and 6% on P, counting only what lies within spheres about the atoms, which would miss much of it if it is s-like. The electron's level is the energy of the lowest empty orbital of the distorted, neutral cell.", "Self-trapping energy: not settled, since from one starting structure its level reached the other band edge, which a semilocal gap puts too near, and the method can't follow it there.", "No starting structure that finished left the electron localised.", "The remaining notes are on the crystal's structure and ground state.", "The crystal lies 157 meV per atom above another structure of this formula, one from our own calculations in space group P2_1/c too but with its atoms arranged differently.", "In r²SCAN, a gap as narrow as this crystal's is often half the real one, or less."]}, "run_times": {"this_property": ["Our DFT code, r²SCAN single point (12 atoms, 48 k-points): 6 s on 4 vCPUs (Intel Xeon 6975P-C).", "Our DFT code, r²SCAN DFPT Γ-point phonons, permittivity and Born charges with their ground state (12 atoms, 120 k-points, further k-points of its own for the field's response): 1.9 min on 16 vCPUs (AMD EPYC)."]}}